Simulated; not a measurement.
{"formula": "Ag2Ga2TeS3", "space_group": "C2", "property": "point defect", "of": {"defect": "Te on S's site", "site": ["S", "4c", 0.2492, 0.7123, 0.7033]}, "method": {"name": "DD-RSH-CAM supercell at one k-point, with the atoms held where r²SCAN left them after a search in PBEsol, and corrected for its size", "program": "VASP 6.6.1, with our DFT code for the band gap and the permittivities, and pydefect 0.10.1 for the correction"}, "notes": ["An electron that might trap itself beside it wasn't sought. Only the nearest neighbours are listed, so longer bonds may be left out.", "The remaining notes are on the crystal's structure and ground state.", "r²SCAN puts Cu's and Ag's filled d levels too high, so such a compound's gap is typically 0.6 to 1.1 eV too narrow, and can close."], "caution": "Some of these results are doubtful; see the notes after them.", "values": {"host_band_gap_eV": 2.33, "stable_charges": [0], "further_charges_may_be_stable": true, "transition_levels": []}, "structure": {"cell": {"a": 12.124, "b": 5.797, "c": 6.044, "beta": 117.53}, "sites": [["Ag", "4c", 0.143, 0, 0.8735], ["Ga", "4c", 0.1292, 0.4557, 0.3928], ["Te", "2a", 0, 0.703, 0], ["S", "2b", 0, 0.2462, 0.5], ["S", "4c", 0.2492, 0.7123, 0.7033]], "relaxed_in": "r²SCAN", "starting_structure": "a calculated one, made by putting other elements into a structure from the Materials Project or the Crystallography Open Database and relaxing it with the learned potential PET-OMat"}, "ground_state": {"method": "r²SCAN", "program": "our DFT code", "energy_above_hull_meV_per_atom": 25, "magnetic_order": "none"}, "notes_on_the_results": {"notes": ["Charges from +2 to −2 were calculated, in a supercell of 48 atoms whose images lie 10.7 Å apart. There, at one mean-value k-point, away from Γ, VASP relaxed 16 defect structures with PBEsol, and then, with r²SCAN, the best at each charge that the defect held. A relaxation stops, often at its first step in the second functional, once it is predicted to gain under 4 meV more in the first or 8 meV in the second, and that gain is counted. One that runs out of steps may have up to 50 meV left. The size correction (after Kumagai and Oba) uses a static permittivity of 9.7 to 10.4 by axis. Of two sites it is on the one that is lowest at a charge of 0, by 0.05 eV in PBEsol. Its other charges were started only there, and on another site its levels may differ.", "VASP then ran DD-RSH-CAM on three of the defect's structures and on the perfect cell, with the atoms held. Those are the states that were stable in r²SCAN or might become so, and the hybrid hasn't tested any other charge. The valence-band top is the perfect cell's highest level, moved by r²SCAN's step from its k-point to the true top, and the gap of 2.3 eV is DD-RSH-CAM's by our DFT code. These values leave out spin–orbit coupling, which narrows the ground state's gap by 0.02 eV. DD-RSH-CAM's share of exact exchange falls from 100% at short range to 14% at long range, which is the inverse of the crystal's electronic permittivity, and is half way between at 0.4 Å.", "A charge of +1 isn't counted, since its last carriers may belong to the host, and stay near the defect only in so small a cell. But it may be a real state of the defect.", "As the Fermi level rises through the gap, the defect's charge seems to go from +1 to 0. (+1/0) isn't settled, and came out 0.33 eV above the valence-band top and 2.00 eV below the conduction-band bottom. No negative state was found to be stable in the gap.", "Counting from the valence-band top, the study from r²SCAN's energies, in HSE06's gap of 1.9 eV, has no level in the gap.", "At a charge of 0, it has 2 Ga at 2.57 Å and 2 Ag at 2.77 Å, where S had 2 Ga at 2.30 Å and 2 Ag at 2.59 Å. At a charge of +1, with one unpaired electron and 66% of the atoms' spin on three Te, it has 2 Ga at 2.64 Å and 2 Ag at 2.75 Å, where S had 2 Ga at 2.30 Å and 2 Ag at 2.59 Å, and lies 0.3 Å off the site."], "on_the_method": {"known_error": "This sort of defect wasn't checked systematically, but donors' levels deeper than 0.1 eV were 0.4 eV from measured ones on average, and anion vacancies' 0.2 eV."}}, "run_times": {"this_property": ["Our DFT code, r²SCAN DFPT permittivity and Born charges with their ground state (8 atoms, 120 k-points, 8×8×8 k-mesh for the density and further k-points of its own for the field's response): 1.8 min on 16 vCPUs (AMD EPYC).", "Our DFT code, RPA@r²SCAN dielectric matrix at one q-point with its ground state (8 atoms, 4 k-points, 786 empty bands, 150 eV screening cutoff): 9 s on 16 vCPUs (AMD EPYC).", "Our DFT code, DD-RSH-CAM single point (8 atoms, 75 k-points): 92 s on 16 vCPUs (AMD EPYC).", "Our DFT code, DD-RSH-CAM's screened stand-in single point with band energies (8 atoms, 75 k-points, bands at 3 k-points): 2.9 min on 16 vCPUs (Intel Xeon).", "Our DFT code, r²SCAN single point (8 atoms, 60 k-points): 7 s on 4 vCPUs (Intel Xeon).", "Our DFT code, HSE06 single point with band energies (8 atoms, 75 k-points, bands at 3 k-points): 1.9 min on 16 vCPUs (Intel Xeon).", "Our DFT code, r²SCAN single point with band energies (8 atoms, 5×5×5 k-mesh, bands at 4 k-points): 16 s on 4 vCPUs (Intel Xeon).", "Our DFT code, r²SCAN DFPT Γ-point phonons, permittivity and Born charges with their ground state (8 atoms, 120 k-points, 8×8×8 k-mesh for the density and further k-points of its own for the field's response): 99 s on 16 vCPUs (AMD EPYC).", "pydefect, finite-size charge corrections, 16 runs: 2 to 5 s each on 4 vCPUs, summing to 45 s.", "Its runs, timed or not, include those on the perfect crystal, and the semilocal search for the defect's structures."]}}